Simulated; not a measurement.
{"formula": "K3PmHo2Se6", "space_group": "C2/m", "property": "refractive index and optical absorption", "method": {"name": "r²SCAN+rVV10 by independent particles, moved to HSE06's gap, without excitons, local fields, phonons or spin–orbit coupling", "program": "our DFT code", "known_error": "We have no test with 4f electrons held in the core, and in our tests on 54 other crystals with direct gaps over 1.2 eV, it missed the refractive index measured below the gap by 3% on average."}, "notes": ["The 4f electrons of Pm and Ho are held in the core, so every transition from or to them is missing, and the real crystal can absorb light below these onsets.", "The onsets share the error of HSE06's gap. In our tests on six semiconductors with 4f electrons in the core, HSE06's gap was narrower than the measured one, mostly an edge of absorption, by 0.35 eV on average and by up to 0.6.", "Coordinates of k are in the reciprocal axes of the conventional cell.", "The remaining notes are on the crystal's structure and ground state.", "Pm and Ho are calculated as trivalent, with their 4f electrons held in the core, so those moments and levels are left out. Their PAW files are pslibrary's, regenerated with an added f projector that was set by agreement with VASP.", "The gap in r²SCAN+rVV10 is usually too narrow, but the 4f levels that are left out, above all Pr's and Tb's, can really lie inside a wide gap, and make the real one narrower still."], "structure": {"cell": {"a": 7.261, "b": 12.58, "c": 7.935, "beta": 107.78}, "sites": [["K", "2a", 0, 0, 0], ["K", "4g", 0, 0.3351, 0], ["Pm", "2d", 0, 0.5, 0.5], ["Ho", "4h", 0, 0.1669, 0.5], ["Se", "4i", 0.2283, 0, 0.7082], ["Se", "8j", 0.2402, 0.3295, 0.7088]], "relaxed_in": "r²SCAN+rVV10", "starting_structure": "a calculated one from the Alexandria database"}, "values": {"refractive_index_at_long_wavelengths": 2.28, "electronic_permittivity": 5.21, "refractive_index_at_589_nm": 2.43, "refractive_index_at_589_nm_by_polarisation": {"perpendicular to the ab plane": 2.31, "along b": 2.49, "along a": 2.49}, "birefringence_at_long_wavelengths": 0.129, "birefringence_at_589_nm": 0.178, "abbe_number": 11, "onset_of_direct_absorption_at_1_per_μm_eV": 3.45, "onset_above_band_gap_eV": 0.76, "onset_of_direct_absorption_at_10_per_μm_eV": 3.57, "direct_absorption_at_589_nm_per_μm": 0, "efficiency_of_an_ideal_solar_cell_0.5_μm_thick_by_direct_absorption_percent": 1.2}, "ground_state": {"method": "r²SCAN+rVV10", "program": "our DFT code", "energy_above_hull_meV_per_atom": 2, "magnetic_order_without_4f_moments": "none"}, "notes_on_the_results": {"notes": ["Every transition is moved up by 0.51 eV, which makes the least direct gap 3.20 eV, as in HSE06. The band gap in HSE06 is 2.69 eV, and without phonons nothing is absorbed between the two.", "The transition across r²SCAN+rVV10's least direct gap, at a point near k = (0, 0.85, 0), is forbidden or nearly so: its Kane energy 2|p|²/m is under 0.01 eV. The first transition at that point whose mean Kane energy is 1 eV or more lies 0.44 eV higher.", "Some polarisation reaches 1 per μm at 3.44 eV, and at 3.53 eV all of them do, a spread of 0.10 eV. The first polarisation lies along a and the last nearly perpendicular to the ab plane, 86° apart.", "Up to 10 eV, the mean ε₂, smoothed by 0.1 eV, has peaks of 9.3 at 4.0 eV, 8.1 at 6.5 eV and 8.0 at 7.6 eV.", "Sunlight (AM1.5G) offers 4.1 mA/cm² above the band gap of 2.69 eV, of which a film 500 nm thick on a mirror, with no reflection at its front, absorbs 0.6 by direct transitions. With only the radiative loss of a perfect absorber with that gap, a film's efficiency would be 1.2%. With so indirect a gap a real film also absorbs with a phonon's help, as silicon does, and could be far more efficient."]}, "run_times": {"this_property": ["Our DFT code, HSE06 single point with band energies (12 atoms, 30 k-points, bands at 6 k-points): 3.0 min on 16 vCPUs (Intel Xeon).", "Our DFT code, r²SCAN+rVV10 single point with independent-particle optics (12 atoms, 60 k-points, 30-point k-mesh for the optics, 155 bands, k·p interpolation between the k-points): 2.4 min on 4 vCPUs (Intel Xeon).", "Our DFT code, r²SCAN+rVV10 single point with independent-particle optics (12 atoms, 60 k-points, 1 k-point for the optics, 42 empty bands): 63 s on 4 vCPUs (Intel Xeon).", "Together these used 61 vCPU-minutes."]}}